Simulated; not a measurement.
{"material": "amorphous SiO₂/largely crystalline HfO₂ with an oxide layer of 50% Eu and 50% Rb", "family": "dipole layers between amorphous silica and largely crystalline hafnia", "design": {"dopant": "Eu", "codopant": "Rb", "share": 50}, "added_cations_1e14_per_cm2": {"Eu": 3.63, "Rb": 3.63}, "method": "Learned potentials made this structure. NEP89 quenched the two films, and PET-MAD relaxed them, and then, with every mass set to 25 u, melted the middle of the stack at 5000 K, held it at 3200 K for 4.5 ps, cooled it to 1400 K in 9 ps and then to 100 K, and relaxed it. r²SCAN in VASP at 420 eV (PAW, Γ point, dipole correction) then relaxed it for up to 12 steps, towards 0.12 eV/Å. Atoms tagged 0 stayed where the potentials put them, and those tagged 2 moved as one body. A threshold shift is the vacuum step of a blank, which is the same stack with a layer of HfO₂, less this stack's. The learned potential is poor for open 4f shells, so it melted Y in place of Eu, and only the DFT relaxation tells the two apart. There Eu is trivalent, with its 4f electrons held in the core, so their levels are left out of the gap. Our DFT code has no PAW file of Eu, Gd or Yb with 4f in the core, so VASP calculated these cells. The undoped ones are our DFT code's.", "check_against_measurements": "This method missed its check: for six elements, differences between mean shifts were 0.32 V off, where 0.25 was allowed and predicting no change gives 0.44. That supports a large change's direction, and not its size. The other quantities are unchecked. No measured shift was compared for Eu. No measured shift was compared for Rb.", "limits": "There is no silicon channel, gate metal or fixed charge, and the layer was put at the interface by hand. The potentials have no explicit long-range electrostatics. PET-MAD's energies favour large dipoles more than r²SCAN's do, so it probably exaggerates differences between layers. The slab's free faces can set its gap. The melt's height is fixed by an assumed volume for each oxide, which the added thickness mostly repeats.", "note": "This is one small glass. Its step scatters from glass to glass by 0.6 to 1.2 V, depending on the layer, so only the mean of many is a prediction. A state's shares are of its weight inside VASP's PAW spheres, and another division would give other shares.", "zero_of_the_shifts": "The blank only adds HfO₂ to HfO₂, which should shift nothing, yet its vacuum step lies 0.26 ± 0.05 V from that of the stack with no layer, for an unknown cause. So the zero of these shifts is unsure by about that much, and those from the blank were mostly more negative than the measured ones.", "threshold_shift_of_all_cells_V": {"mean": -1.35, "standard_error": 0.097, "cells": 124, "mean_from_the_stack_with_no_layer": -1.085}, "r2SCAN": {"vacuum_step_hafnia_less_silica_eV": 0.856, "slab_gap_eV": 2.875, "highest_filled_state_shares": {"Si": 0.0, "O": 0.9, "Hf": 0.06, "Rb": 0.0, "Eu": 0.03}, "lowest_empty_state_shares": {"Si": 0.33, "O": 0.51, "Hf": 0.0, "Rb": 0.02, "Eu": 0.14}, "threshold_shift_V": -2.4, "largest_force_left_eV_per_angstrom": 0.121, "dopants": {"Eu": {"effective_coordination_number": 4.9, "oxygen_bond_angstrom": 2.248, "share_of_its_oxygens_on_Si": 0.38, "share_of_its_oxygens_on_Hf": 0.62}, "Rb": {"effective_coordination_number": 6.29, "oxygen_bond_angstrom": 2.997, "share_of_its_oxygens_on_Si": 0.7, "share_of_its_oxygens_on_Hf": 0.52}}, "Si_O_Si_bridges": 42, "oxygens_on_one_Si": 12, "O_O_bonds": 0}, "structure_from_the_learned_potentials": {"cell_angstrom": [10.5, 10.5, 29.0], "elements": "Si O Si Si Si O O O O Si O O Si O O O O O Si O O Si O O Si Si O Si O Si O O O O Si O O Si O Si O O O Si Si O Si Si Si O Si O O O Si O O O O O O O O Si O O O O O Si O O Hf O Hf O O O O O O Hf O O O Hf Hf O Hf O O Hf Hf Hf O O Hf O Hf O O Hf Hf Hf O Hf O O O Hf O O Hf Hf Hf O O O O O O Hf O O Hf O O O O O O O O O O Hf O O Hf Hf O O O O Rb Eu O O Eu O O Rb O Rb Eu O O O Rb Eu", "tags": "0000100111000100000111001101100111011011100001101100001110011011110010002212121222122121222221112111211221222211221221211221112222211111121111111111111111111111", "positions_angstrom": [[8.664, 9.329, 6.1], [10.185, 8.838, 6.039], [7.684, 6.596, 5.953], [7.259, 2.282, 8.379], [7.271, 6.317, 10.852], [2.057, 10.131, 6.021], [5.978, 1.662, 7.586], [1.051, 5.246, 9.778], [2.418, 6.203, 11.653], [2.942, 2.45, 8.937], [9.453, 3.037, 5.106], [3.985, 9.291, 7.496], [4.941, 5.082, 6.126], [0.711, 7.701, 10.242], [10.035, 4.465, 7.356], [1.264, 8.725, 8.085], [8.048, 9.364, 7.62], [1.68, 3.224, 8.153], [7.469, 8.053, 8.42], [3.425, 0.119, 12.344], [3.351, 7.386, 9.388], [3.251, 0.112, 10.729], [6.226, 5.941, 5.61], [8.746, 0.332, 5.49], [5.414, 4.548, 9.098], [2.039, 6.696, 10.197], [8.416, 2.32, 7.264], [9.967, 1.466, 13.287], [4.149, 3.515, 9.292], [5.539, 1.998, 6.04], [4.389, 0.881, 5.769], [10.017, 9.039, 15.218], [1.918, 9.082, 13.882], [7.84, 1.34, 9.613], [3.386, 0.126, 6.811], [9.961, 10.166, 9.611], [10.177, 2.463, 10.056], [2.026, 5.938, 5.974], [10.082, 3.077, 13.126], [6.387, 7.573, 13.676], [6.792, 3.702, 8.938], [6.88, 1.986, 5.117], [7.811, 8.13, 5.352], [4.512, 8.522, 8.798], [0.859, 4.606, 8.27], [9.293, 0.813, 11.871], [9.36, 1.096, 10.247], [1.22, 8.806, 6.464], [0.956, 8.356, 15.155], [5.868, 5.658, 10.219], [9.922, 4.499, 5.727], [8.8, 5.603, 5.331], [1.813, 5.718, 7.575], [5.887, 7.891, 8.279], [2.422, 0.127, 13.664], [1.88, 8.635, 16.418], [0.954, 6.868, 14.544], [4.932, 5.23, 7.73], [3.539, 5.602, 5.508], [1.865, 9.899, 10.415], [2.972, 1.694, 10.397], [0.9, 5.006, 5.21], [4.463, 9.728, 9.997], [0.754, 9.179, 9.534], [7.738, 7.709, 9.989], [8.493, 5.284, 10.847], [4.967, 3.49, 5.816], [1.839, 7.519, 5.721], [3.32, 0.687, 14.884], [8.409, 1.913, 5.693], [7.998, 6.759, 7.568], [3.024, 1.074, 8.054], [6.218, 5.226, 22.368], [7.329, 3.476, 22.077], [4.508, 10.497, 19.812], [10.05, 10.474, 21.88], [0.744, 6.941, 18.288], [7.66, 1.727, 23.891], [5.871, 3.44, 18.072], [4.851, 1.724, 23.843], [10.05, 3.469, 21.876], [3.553, 10.473, 23.466], [0.765, 5.234, 20.287], [2.081, 10.473, 22.074], [7.331, 10.478, 22.078], [1.904, 8.736, 18.415], [0.966, 1.723, 22.357], [8.866, 5.319, 19.318], [0.968, 8.724, 22.359], [2.409, 8.724, 23.889], [2.408, 1.726, 23.882], [8.805, 3.474, 23.464], [0.967, 5.222, 22.358], [9.842, 3.616, 19.751], [0.565, 3.693, 18.157], [9.025, 0.947, 14.458], [6.218, 8.728, 22.366], [4.927, 7.982, 13.149], [9.932, 6.935, 19.819], [7.707, 8.233, 16.662], [4.802, 10.476, 21.883], [4.702, 6.874, 19.773], [2.08, 5.236, 18.636], [8.805, 10.476, 23.466], [7.662, 5.225, 23.894], [8.202, 9.861, 15.641], [10.103, 1.724, 23.836], [4.852, 5.225, 23.842], [2.08, 6.974, 22.076], [6.215, 1.727, 22.367], [0.686, 10.418, 18.246], [8.775, 1.952, 19.406], [3.554, 6.973, 23.468], [3.551, 3.474, 23.466], [9.793, 0.054, 19.607], [10.048, 6.972, 21.876], [4.851, 8.723, 23.839], [3.412, 6.708, 17.987], [2.408, 5.223, 23.888], [0.627, 1.72, 20.24], [5.993, 1.639, 20.174], [8.807, 6.974, 23.467], [7.661, 8.73, 23.893], [5.889, 5.227, 20.298], [4.716, 3.531, 19.662], [5.985, 7.019, 18.184], [4.8, 6.974, 21.883], [10.103, 5.222, 23.832], [4.8, 3.474, 21.884], [2.08, 3.475, 22.071], [10.103, 8.719, 23.835], [6.37, 6.516, 14.918], [8.731, 8.589, 19.668], [5.956, 8.696, 20.261], [3.443, 8.701, 19.756], [7.138, 8.739, 18.465], [3.411, 5.235, 20.092], [7.33, 6.977, 22.083], [4.577, 10.368, 16.316], [4.937, 6.651, 16.377], [3.17, 3.64, 18.076], [5.747, 10.267, 18.188], [6.411, 0.564, 15.852], [0.707, 8.747, 20.207], [6.272, 0.526, 12.694], [3.062, 7.013, 13.583], [7.122, 6.829, 12.369], [3.662, 5.747, 15.194], [1.946, 1.816, 18.5], [3.498, 1.746, 19.959], [1.065, 0.992, 13.396], [1.921, 3.638, 15.152], [8.435, 10.412, 17.836], [9.592, 8.365, 12.466], [10.176, 4.175, 11.312], [7.326, 8.881, 14.02], [3.288, 0.064, 17.896], [4.62, 8.507, 15.921], [8.879, 5.811, 16.281], [7.004, 1.685, 18.16]]}, "structure_after_r2SCAN": {"cell_angstrom": [10.5, 10.5, 29.0], "elements": "Si O Si Si Si O O O O Si O O Si O O O O O Si O O Si O O Si Si O Si O Si O O O O Si O O Si O Si O O O Si Si O Si Si Si O Si O O O Si O O O O O O O O Si O O O O O Si O O Hf O Hf O O O O O O Hf O O O Hf Hf O Hf O O Hf Hf Hf O O Hf O Hf O O Hf Hf Hf O Hf O O O Hf O O Hf Hf Hf O O O O O O Hf O O Hf O O O O O O O O O O Hf O O Hf Hf O O O O Rb Eu O O Eu O O Rb O Rb Eu O O O Rb Eu", "tags": "0000100111000100000111001101100111011011100001101100001110011011110010002212121222122121222221112111211221222211221221211221112222211111121111111111111111111111", "positions_angstrom": [[8.664, 9.329, 6.1], [10.185, 8.838, 6.039], [7.684, 6.596, 5.953], [7.259, 2.282, 8.379], [7.301, 6.266, 10.807], [2.057, 10.131, 6.021], [5.978, 1.662, 7.586], [1.025, 5.265, 9.748], [2.432, 6.101, 11.595], [2.939, 2.443, 8.951], [9.453, 3.037, 5.106], [3.985, 9.291, 7.496], [4.941, 5.082, 6.126], [0.731, 7.711, 10.25], [10.035, 4.465, 7.356], [1.264, 8.725, 8.085], [8.048, 9.364, 7.62], [1.68, 3.224, 8.153], [7.469, 8.053, 8.42], [3.35, 0.07, 12.363], [3.349, 7.388, 9.363], [3.256, 0.096, 10.747], [6.226, 5.941, 5.61], [8.746, 0.332, 5.49], [5.404, 4.545, 9.096], [2.041, 6.679, 10.177], [8.416, 2.32, 7.264], [9.864, 1.377, 13.326], [4.136, 3.521, 9.284], [5.539, 1.998, 6.04], [4.389, 0.881, 5.769], [9.869, 8.83, 15.11], [1.759, 8.964, 13.773], [7.858, 1.364, 9.606], [3.386, 0.126, 6.811], [9.963, 10.187, 9.614], [10.211, 2.478, 10.145], [2.026, 5.938, 5.974], [9.954, 2.992, 13.215], [6.306, 7.461, 13.562], [6.778, 3.705, 8.902], [6.88, 1.986, 5.117], [7.811, 8.13, 5.352], [4.512, 8.522, 8.798], [0.859, 4.606, 8.27], [9.222, 0.775, 11.876], [9.365, 1.117, 10.28], [1.22, 8.806, 6.464], [0.789, 8.13, 14.984], [5.873, 5.641, 10.204], [9.922, 4.499, 5.727], [8.8, 5.603, 5.331], [1.813, 5.718, 7.575], [5.887, 7.891, 8.279], [2.3, 0.0, 13.648], [1.73, 8.261, 16.25], [0.76, 6.693, 14.25], [4.932, 5.23, 7.73], [3.539, 5.602, 5.508], [1.867, 9.929, 10.374], [3.014, 1.687, 10.408], [0.9, 5.006, 5.21], [4.464, 9.728, 9.991], [0.752, 9.188, 9.537], [7.751, 7.688, 9.975], [8.526, 5.243, 10.75], [4.967, 3.49, 5.816], [1.839, 7.519, 5.721], [3.185, 0.488, 14.905], [8.409, 1.913, 5.693], [7.998, 6.759, 7.568], [3.024, 1.074, 8.054], [6.052, 4.902, 22.194], [7.164, 3.152, 21.904], [4.354, 10.176, 19.666], [9.885, 10.15, 21.706], [0.598, 6.612, 18.12], [7.494, 1.403, 23.718], [5.674, 3.225, 17.92], [4.685, 1.4, 23.67], [9.884, 3.145, 21.702], [3.388, 10.15, 23.293], [0.611, 4.915, 20.118], [1.916, 10.149, 21.901], [7.165, 10.154, 21.904], [1.767, 8.39, 18.268], [0.8, 1.399, 22.183], [8.728, 5.002, 19.152], [0.802, 8.4, 22.186], [2.244, 8.401, 23.716], [2.243, 1.402, 23.709], [8.64, 3.15, 23.291], [0.802, 4.898, 22.184], [9.708, 3.313, 19.593], [0.407, 3.42, 17.981], [8.916, 0.792, 14.462], [6.053, 8.404, 22.192], [4.902, 7.899, 12.911], [9.795, 6.608, 19.663], [7.514, 7.964, 16.504], [4.636, 10.152, 21.71], [4.551, 6.556, 19.635], [1.924, 4.937, 18.479], [8.639, 10.152, 23.293], [7.496, 4.901, 23.72], [8.08, 9.625, 15.604], [9.938, 1.401, 23.662], [4.686, 4.901, 23.669], [1.914, 6.65, 21.902], [6.05, 1.403, 22.193], [0.519, 10.036, 18.082], [8.667, 1.645, 19.226], [3.388, 6.649, 23.294], [3.386, 3.15, 23.293], [9.668, -0.266, 19.469], [9.883, 6.649, 21.702], [4.686, 8.399, 23.666], [3.277, 6.421, 17.835], [2.243, 4.9, 23.715], [0.48, 1.38, 20.061], [5.829, 1.321, 20.0], [8.642, 6.65, 23.294], [7.496, 8.406, 23.72], [5.719, 4.921, 20.13], [4.531, 3.249, 19.511], [5.846, 6.734, 18.046], [4.635, 6.65, 21.709], [9.938, 4.898, 23.659], [4.635, 3.15, 21.711], [1.915, 3.152, 21.898], [9.938, 8.395, 23.662], [6.194, 6.338, 14.739], [8.605, 8.254, 19.497], [5.812, 8.386, 20.093], [3.294, 8.38, 19.614], [6.997, 8.432, 18.347], [3.243, 4.939, 19.93], [7.164, 6.653, 21.91], [4.459, 10.016, 16.219], [4.838, 6.368, 16.28], [3.025, 3.37, 17.908], [5.593, 9.932, 18.027], [6.259, 0.297, 15.737], [0.572, 8.402, 20.039], [6.233, 0.649, 12.904], [3.066, 6.906, 13.587], [7.155, 6.718, 12.329], [3.575, 5.447, 15.102], [1.782, 1.49, 18.269], [3.357, 1.424, 19.746], [0.971, 0.914, 13.402], [1.972, 3.347, 15.111], [8.287, 10.086, 17.705], [9.465, 8.396, 12.363], [10.244, 4.241, 11.471], [7.222, 8.762, 13.933], [3.145, -0.34, 17.747], [4.405, 8.177, 15.682], [8.842, 5.594, 16.058], [6.847, 1.443, 17.987]]}, "run_times": ["melt and quench of 2 cells with the learned potential PET-MAD, 64 runs (160 atoms): 1,997 to 6,272 s each on 4 vCPUs (AMD EPYC, Intel Xeon).", "r²SCAN relaxation in VASP, 124 runs (160 atoms): 859 to 5,820 s each on 16 vCPUs (AMD EPYC, Intel Xeon).", "HSE06 single point in VASP, 4 runs (160 atoms): 1,174 to 1,704 s each on 16 vCPUs (AMD EPYC).", "r²SCAN relaxation in VASP, with no result as it passed its time limit: 24,004 s on 16 vCPUs (AMD EPYC)."]}